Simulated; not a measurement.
{"formula": "ErCoC", "space_group": "P4_2/mmc", "property": "magnetic moments under pressure", "method": {"name": "r²SCAN, from cells of slightly less and more volume with the shape and atoms relaxed, at 0 K", "program": "our DFT code", "known_error": "In our tests of r²SCAN on three strongly magnetic metals, the net moment's fall with pressure was within 12% of the measured one in two of them, but three times too small in YFe₂, and in 29 crystals whose d ln m/d ln V was 1 or more, another meta-GGA found no magnetic order in half, and typically differed by a factor of two in the rest; none of those tests used our PAW files with 4f in the core."}, "notes": ["The remaining notes are on the crystal's structure and ground state.", "Er is calculated as trivalent, with its 4f electrons held in the core, so their moment and levels are left out. Its PAW file is pslibrary's, regenerated with an added f projector that was set by agreement with VASP.", "r²SCAN can give a metal moments that are too large, or that the real one lacks, and can choose the wrong order."], "structure": {"cell": {"a": 3.612, "c": 6.781}, "sites": [["Er", "2e", 0, 0, 0.25], ["Co", "2b", 0.5, 0.5, 0], ["C", "2c", 0, 0.5, 0]], "relaxed_in": "r²SCAN", "starting_structure": "a calculated one from the Materials Project"}, "values": {"log_moment_slope_with_log_volume": 1.29, "hydrostatic_bulk_modulus_GPa": 140}, "ground_state": {"method": "r²SCAN", "program": "our DFT code", "energy_above_hull_meV_per_atom": 0, "magnetic_order_without_4f_moments": "antiferromagnetic"}, "notes_on_the_results": {"notes": ["With 2% less and more volume (steps of 0.02 in ln V), and the shape and atoms relaxed, in the same magnetic order, the pressure changes by +2.91 and −2.69 GPa, which is a bulk modulus of 140 GPa. Each 1% of volume changes a by 0.27% and c by 0.45%.", "The integral of the spin density's size, which is 0.58 μB per atom, changes by −2.62% when squeezed and by +2.53% when stretched, so d ln m/d ln V is 1.29."]}, "run_times": {"this_property": ["Our DFT code, r²SCAN relaxation in a fixed cell, 5 runs (24 atoms, 245 k-points, spin-polarised): from 33 s (1 step) to 73 s (3 steps) on 16 vCPUs (AMD EPYC), summing to 3.8 min."]}}